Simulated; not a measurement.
{"subject": "Segregation of Al in place of Mo to the coincidence interface of tetragonal MoSi2(110) with Ta-terminated WC-type TaN(0001)", "series": ["Guests in place of Mo at the coincidence interface of tetragonal MoSi2(110) with Ta-terminated WC-type TaN(0001), in which the guest changes", "Al in place of Mo at the interfaces of MoSi2 (C11b), in which the other material or the faces that meet changes"], "method": "Plane-wave PAW r²SCAN, at a cutoff of 510 eV, with no spin–orbit coupling, zero-point energy or entropy. The periodic cell has 135 sites and one guest for every 0.71 nm² of the interface, 9.0 Å from its images. Its size is fixed, and its second interface, whose atoms are held, is 13.6 Å away across the MoSi2. The learned potential PET-MAD proposed forms at the interface from 45 starts. r²SCAN relaxed 7 of those forms, mostly the likeliest to be lowest. The perfect crystal, in a cell of 81 sites, was searched likewise. Throughout, the perfect crystal included, the guest replaces one Mo atom. It may prefer another sort of site, which isn't compared here. A guest beside a vacancy wasn't tried, and a large one may lie lower there. Nor was it tried on the sites of the TaN or inside that, where it may lie lower. Relaxations ran to 0.015 eV/Å, looser than the program's default, on 6 k-points with a Gaussian smearing of 0.25 eV. Each energy is a single point on 34 k-points, at a smearing of 0.15 eV, with a search for lower electronic states, extrapolated to no smearing. In those the program solves a few k-points and interpolates to the rest, which isn't its default, and the search's trials take a coarser mesh. The other cells' meshes are about as dense. The other methods are such single points on r²SCAN's lowest structures, scaled to their own volume of MoSi2: PBEsol (480 eV, lengths × 0.9978) and RPBE (480 eV, lengths × 1.0101). Neighbours are an element's atoms up to 1.25 times as far as its nearest. A segregation energy is a form's energy less that of the guest's lowest form in the perfect crystal, so a negative one means that the interface binds it. The perfect crystal's lowest form was also relaxed in r²SCAN in a cell of 432 sites. That changes its lowest energy by -0.36 eV in r²SCAN, -0.29 eV in PBEsol and -0.29 eV in RPBE, and the segregation energies count from there. Whether the guest would dissolve or precipitate isn't tested.", "known_errors": "In our tests on 6 cases at interfaces, twice the area moved the lowest segregation energy by 0.04 eV on average (8% of the mean size, and at most 0.11 eV), and the change in the work of separation by 0.07 eV on average (8% of the mean size, and at most 0.18 eV). Harder searches on other potentials found a form over 0.05 eV lower, in the bulk or at the interface, in none of 20 random cases, and on the faces in 4 of 20. None of those tests had a compound wire or SiO2. In MoSi2 and WSi2 a defect's energy can converge slowly with the cell's size. So a weak binding's sign may differ at a lower coverage. ", "lab_check": "Too few measurements could be compared to pass or fail our segregation energies at interfaces. Against the only one, a loosely measured enthalpy at Al's interface with Al₂O₃, r²SCAN bound the guest too weakly, by 57% of the measured size.", "clean_interface": {"method": "r²SCAN", "surface_cells_of_wire_and_partner": [4, 9], "angle_between_their_shortest_lattice_vectors_deg": 0.1, "wire_strain_percent": 0, "partner_principal_strains_percent": [2.8, 2.5], "wire_thickness_A": 13.6, "partner_thickness_A": 11.0, "wire_atoms_in_a_full_layer": 12, "wire_atoms_added_at_the_interface": 0, "wires_outer_layers": [{"atoms": 12, "spacing_from_the_partners_first_layer_A": 2.36}], "pairs_across_the_interface": {"Mo-N": {"shortest_A": 3.85}, "Mo-Ta": {"shortest_A": 2.56, "within_3.89_A": {"pairs_per_nm2": 24.0, "mean_A": 3.26}}, "Si-N": {"shortest_A": 3.72}, "Si-Ta": {"shortest_A": 2.53, "within_3.37_A": {"pairs_per_nm2": 25.4, "mean_A": 2.82}}}, "work_of_separation_J_m2": 4.58, "work_of_parting_one_layer_within_the_wire_J_m2": 3.77, "found_by": "learned potentials' searches over translations and the number of the wire's formula units, with the lowest forms relaxed in r²SCAN. The orientation and termination were chosen, and the interface was kept sharp."}, "in_the_perfect_crystal": [{"form": "in place of Mo", "r²SCAN": {"site_without_the_guest": {"neighbours": "10 Si at a mean 2.60 Å and 4 Mo at a mean 3.20 Å", "Voronoi_volume_A3": 13.3}, "guest_to_neighbours_A": {"Si": [2.63, 2.63, 2.67, 2.67, 2.67, 2.67, 2.67, 2.67, 2.67, 2.67], "Mo": [3.2, 3.2, 3.2, 3.2]}, "guest_Voronoi_volume_A3": 14.1, "largest_move_of_the_host_A": 0.07, "guest_Bader_charge_e": 2.08}}], "at_the_interface": [{"form": "in place of Mo, 1.2 Å from the plane (the roomiest site)", "such_places_per_nm2": 1.41, "r²SCAN": {"site_without_the_guest": {"neighbours": "8 Si at a mean 2.63 Å, 1 Ta at a mean 2.56 Å and 2 Mo at a mean 3.19 Å", "Voronoi_volume_A3": 14.4}, "guest_off_that_site_A": 0.43, "guest_to_neighbours_A": {"Si": [2.42, 2.43, 2.7, 2.75, 2.76, 2.77, 2.79, 2.79], "Ta": [2.69], "Mo": [2.91, 2.92]}, "guest_Voronoi_volume_A3": 14.5, "largest_move_of_the_host_A": 0.29, "guest_Bader_charge_e": 1.44, "segregation_energy_eV": -2.04}}, {"form": "in place of Mo, 1.2 Å from the plane", "such_places_per_nm2": 1.41, "r²SCAN": {"site_without_the_guest": {"neighbours": "8 Si at a mean 2.61 Å, 3 Ta at a mean 3.01 Å and 2 Mo at a mean 3.20 Å", "Voronoi_volume_A3": 14.2}, "guest_to_neighbours_A": {"Si": [2.54, 2.59, 2.61, 2.67, 2.7, 2.72, 2.78, 2.81], "Ta": [2.77, 2.8, 3.22], "Mo": [3.16, 3.23]}, "guest_Voronoi_volume_A3": 14.7, "largest_move_of_the_host_A": 0.15, "guest_Bader_charge_e": 1.63, "segregation_energy_eV": -1.22}}, {"form": "in place of Mo, 1.2 Å from the plane", "such_places_per_nm2": 1.41, "r²SCAN": {"site_without_the_guest": {"neighbours": "8 Si at a mean 2.61 Å, 3 Ta at a mean 3.04 Å and 2 Mo at a mean 3.20 Å", "Voronoi_volume_A3": 14.2}, "guest_to_neighbours_A": {"Si": [2.56, 2.61, 2.63, 2.64, 2.7, 2.71, 2.75, 2.85], "Ta": [2.73, 2.85, 3.34], "Mo": [3.12, 3.24]}, "guest_Voronoi_volume_A3": 14.8, "largest_move_of_the_host_A": 0.14, "guest_Bader_charge_e": 1.63, "segregation_energy_eV": -1.03}}, {"form": "in place of Mo, 1.2 Å from the plane", "such_places_per_nm2": 1.41, "r²SCAN": {"site_without_the_guest": {"neighbours": "8 Si at a mean 2.59 Å, 3 Ta at a mean 3.07 Å and 2 Mo at a mean 3.17 Å", "Voronoi_volume_A3": 14.2}, "guest_to_neighbours_A": {"Si": [2.56, 2.57, 2.61, 2.62, 2.63, 2.69, 2.69, 2.74], "Ta": [2.71, 2.86, 3.35], "Mo": [3.15, 3.29]}, "guest_Voronoi_volume_A3": 14.5, "largest_move_of_the_host_A": 0.1, "guest_Bader_charge_e": 1.86, "segregation_energy_eV": -0.75}}, {"form": "in place of Mo, 3.4 Å from the plane", "such_places_per_nm2": 1.41, "r²SCAN": {"site_without_the_guest": {"neighbours": "10 Si at a mean 2.63 Å and 4 Mo at a mean 3.22 Å", "Voronoi_volume_A3": 13.6}, "guest_to_neighbours_A": {"Si": [2.63, 2.63, 2.64, 2.65, 2.67, 2.69, 2.69, 2.77, 2.8, 2.8], "Mo": [3.01, 3.09, 3.29, 3.4]}, "guest_Voronoi_volume_A3": 14.5, "largest_move_of_the_host_A": 0.2, "guest_Bader_charge_e": 2.0, "segregation_energy_eV": -0.41}}, {"form": "in place of Mo, 3.5 Å from the plane", "such_places_per_nm2": 1.41, "r²SCAN": {"site_without_the_guest": {"neighbours": "10 Si at a mean 2.62 Å and 4 Mo at a mean 3.18 Å", "Voronoi_volume_A3": 13.5}, "guest_to_neighbours_A": {"Si": [2.63, 2.65, 2.65, 2.65, 2.67, 2.68, 2.68, 2.75, 2.79, 2.79], "Mo": [2.86, 3.01, 3.3, 3.37]}, "guest_Voronoi_volume_A3": 14.3, "largest_move_of_the_host_A": 0.2, "guest_Bader_charge_e": 1.99, "segregation_energy_eV": -0.38}}, {"form": "in place of Mo, 3.5 Å from the plane (the tightest site)", "such_places_per_nm2": 1.41, "r²SCAN": {"site_without_the_guest": {"neighbours": "10 Si at a mean 2.61 Å and 4 Mo at a mean 3.19 Å", "Voronoi_volume_A3": 13.2}, "guest_to_neighbours_A": {"Si": [2.51, 2.59, 2.6, 2.62, 2.63, 2.65, 2.68, 2.71, 2.71, 2.85], "Mo": [3.13, 3.15, 3.15, 3.23]}, "guest_Voronoi_volume_A3": 13.9, "largest_move_of_the_host_A": 0.14, "guest_Bader_charge_e": 2.11, "segregation_energy_eV": 0.13}}], "lowest_form": {"segregation_energy_eV": {"r²SCAN": -2.04, "PBEsol": -1.97, "RPBE": -1.88}, "agreement": "The methods agree on the sign. In r²SCAN, PBEsol and RPBE the interface binds the guest. They span 0.16 eV, or 8% of the largest."}, "cohesion": {"method": "The cell is parted between its two materials by 13 Å of vacuum, with a dipole correction, and relaxed. The change in the work of separation is the guest's energy on the faces less that in its lowest form at the interface (Rice and Wang's measure), so a positive one strengthens it and a negative one embrittles it. This is ideal brittle parting, with no plasticity, and it matters only as far as the guest gathers there. r²SCAN relaxed 2 of the potential's forms on the faces. The two materials stay joined at the cell's second interface.", "lab_check": "This sort missed its lab check, of the sign of a guest's effect on adhesion. With the guest in the lowest form that counted on either face, r²SCAN (in some cases r²SCAN+rVV10) had the right sign in 12 of 13 cases where it lowers a measured adhesion, and in 6 of 11 where it raises one (3 of 11 before we found values on oxides' faces unsound, and stopped counting them). With the guest kept on the wire's face those were 9 of 13 and 9 of 11. Most of the measurements are loose, and a bare face can be far more reactive than a real one.", "doubts": ["Some of these results are doubtful; see the notes after them."], "with_the_guest_on_the_face_of_the_wire": {"form": "in place of Mo, in the outermost plane of the face of MoSi2", "r²SCAN": {"site_without_the_guest": {"neighbours": "8 Si at a mean 2.58 Å and 2 Mo at a mean 3.15 Å"}, "guest_to_neighbours_A": {"Si": [2.59, 2.59, 2.69, 2.69, 2.72, 2.72, 2.72, 2.72], "Mo": [3.1, 3.1]}, "largest_move_of_the_host_A": 0.13, "guest_Bader_charge_e": 1.53, "change_in_work_function_eV": 0.19, "segregation_energy_eV": -3.12}, "change_in_work_of_separation_eV_per_guest": {"r²SCAN": -1.08, "PBEsol": -1.07, "RPBE": -0.97}, "at_this_coverage": {"r²SCAN": {"J_m2": -0.24, "percent_of_the_clean_work": -5.3}}, "agreement": "The methods agree on the sign. In r²SCAN, PBEsol and RPBE it lowers the work of separation of the interface. They span 0.11 eV, or 10% of the largest."}, "with_the_guest_on_the_face_of_the_other_material": {"form": "2.0 Å beyond the outermost plane of the face of TaN, with one Mo site left empty on the other face", "r²SCAN": {"site_without_the_guest": {"neighbours": "8 Si at a mean 2.58 Å and 2 Mo at a mean 3.15 Å"}, "guest_to_neighbours_A": {"Ta": [2.69, 2.69, 2.69]}, "largest_move_of_the_host_A": 0.07, "guest_Bader_charge_e": -0.21, "change_in_work_function_eV": -0.45, "segregation_energy_eV": -2.74}, "change_in_work_of_separation_eV_per_guest": {"r²SCAN": -0.7, "PBEsol": -0.43, "RPBE": -0.57}, "at_this_coverage": {"r²SCAN": {"J_m2": -0.16, "percent_of_the_clean_work": -3.5}}, "agreement": "The methods agree on the sign. In r²SCAN, PBEsol and RPBE it lowers the work of this parting, which isn't the easiest. They span 0.27 eV, or 39% of the largest."}, "notes_on_the_results": {"doubts": ["In r²SCAN, on the faces, the cell without the guest is magnetic, which may be an artefact.", "The clean MoSi2 parts more easily within itself, so this isn't where the joint would break, and its own atoms may also gain by staying on the other face."]}}, "structure": {"about": "The lowest form at the interface, relaxed in r²SCAN, in Å, from the guest outwards. The interface is normal to z.", "cell": [[9.035, 0.0, 0.0], [4.496, 7.837, 0.0], [-0.118, 0.205, 24.664]], "atoms": "Al 0.00 0.00 0.00; Si 1.18 0.69 -2.00; Si -1.16 -0.66 -2.02; Ta 0.03 -0.12 2.69; Si 2.31 1.29 0.55; Si -2.32 -1.39 0.53; Si 0.06 -2.71 0.55; Si -2.34 1.37 0.55; Si 2.33 -1.43 0.53; Si -0.05 2.74 0.53; Mo 1.12 -1.92 -1.88; Mo -1.12 1.94 -1.88; Si -1.12 -3.25 -1.89; Si -3.39 0.66 -1.89; Si 3.40 -0.64 -1.90; Si 1.13 3.28 -1.90; Ta -1.46 2.49 2.77; Ta 1.46 2.51 2.75; Ta -2.98 -0.10 2.76; Ta 3.00 -0.12 2.76; Ta -1.50 -2.68 2.76; Ta 1.54 -2.67 2.77; Mo 0.00 0.04 -4.19; Mo -3.37 -1.94 -1.94; Mo 3.38 1.97 -1.95; N -1.49 0.75 4.18; N 1.51 0.76 4.18; Mo 2.27 3.88 0.35; Mo -4.52 -0.01 0.34; N 0.01 -1.85 4.18; Si 0.02 -2.56 -4.17; Si 2.26 -1.27 -4.17; Si -2.24 1.36 -4.18; Si -0.02 2.64 -4.18; Si -2.27 -1.27 -4.23; Si 2.28 1.36 -4.23; Si 4.52 2.61 0.09; Si -4.54 -2.64 0.08; N 0.01 3.38 4.19; N -3.00 -1.85 4.18; N 3.04 -1.85 4.19; Ta 0.01 -0.12 5.59; Ta 4.52 2.53 2.63; Ta -4.48 -2.69 2.62; Mo -2.25 -3.87 -4.18; Mo 2.27 -3.88 -4.18; N 3.01 3.37 4.16; Mo 4.52 0.04 -4.18; N 4.53 0.76 4.16; Ta -1.50 2.49 5.58; Ta 1.51 2.49 5.59; Ta -3.00 -0.12 5.59; Ta 3.02 -0.12 5.60; Ta 1.52 -2.74 5.59; Ta -1.49 -2.74 5.60; Si -1.11 -0.57 -6.47; Si 1.11 0.72 -6.47; Si -4.49 -2.56 -4.19; Si 4.50 2.64 -4.18; Mo 1.14 -1.89 -6.43; Si -5.67 -3.27 -1.98; Si 5.67 3.29 -1.97; Mo -1.13 2.03 -6.45; N -1.50 0.73 7.02; N 1.51 0.73 7.03; N 0.01 -1.88 7.03; Si -1.13 -3.20 -6.44; Si 3.41 -0.57 -6.44; Si -3.39 0.72 -6.44; Si 1.13 3.34 -6.44; Mo -3.38 -1.89 -6.45; Mo 3.39 2.03 -6.45; Ta 4.52 2.49 5.56; Ta -4.50 -2.73 5.58; N 0.00 3.35 7.02; Mo 6.75 3.90 0.29; N -3.00 -1.88 7.03; N 3.03 -1.88 7.02; N 6.03 3.38 4.16; N 3.01 3.35 7.02; N 4.52 0.73 7.02; Ta 0.01 -0.15 8.46; Mo 0.01 0.09 -8.71; Ta -1.51 2.46 8.42; Ta 1.50 2.46 8.46; Ta -3.00 -0.15 8.45; Ta 3.03 -0.16 8.47; Ta 1.51 -2.76 8.44; Si 0.04 -2.50 -8.66; Si 2.23 -1.23 -8.66; Ta -1.49 -2.76 8.48; Si -2.27 -1.20 -8.73; Si 2.26 1.42 -8.73; Si 0.00 2.70 -8.75; Si -2.24 1.41 -8.77; Si -5.65 -3.21 -6.47; Si 5.66 3.34 -6.47; Mo -2.26 -3.82 -8.69; Mo 2.28 -3.83 -8.73; Mo 4.53 0.12 -8.70; N 6.01 3.35 7.00; Ta 4.51 2.46 8.43; Ta -4.50 -2.77 8.45; N -1.50 0.71 9.85; N 1.52 0.71 9.87; N 0.02 -1.90 9.89; Si -4.51 -2.51 -8.73; Si 4.52 2.71 -8.74; N -0.01 3.30 9.85; N 3.05 -1.91 9.87; N -3.01 -1.91 9.91; N 3.00 3.30 9.89; N 4.53 0.69 9.86; Si -1.15 -0.59 -11.05; Mo 1.10 -1.84 -10.94; Si 1.20 0.71 -11.06; Mo -1.01 2.02 -10.96; Si -1.07 -3.15 -10.73; Si 3.36 -0.55 -10.73; Ta 0.04 -0.10 11.32; Ta -1.62 2.52 11.21; Mo -3.43 -1.81 -10.95; Si -3.44 0.84 -11.08; Si 1.17 3.49 -11.05; Mo 3.38 2.13 -10.96; Ta 1.46 2.36 11.34; Ta -2.95 -0.18 11.31; Ta 1.54 -2.76 11.27; Ta 3.06 -0.17 11.41; Ta -1.48 -2.81 11.42; N 5.97 3.34 9.79; Ta 4.50 2.41 11.25; Ta -4.49 -2.83 11.32; Si -5.72 -3.11 -11.08; Si 5.70 3.38 -11.19"}, "run_times": ["relaxations with the learned potential PET-MAD, which propose the guest's sites, 3 runs (81 to 135 atoms): 62 to 230 s each on 16 vCPUs (AMD EPYC).", "r²SCAN relaxation, 12 runs (81 to 135 atoms): 60 to 1,570 s each on 8 vCPUs (AMD EPYC, Intel Xeon).", "r²SCAN single point, with a search for lower electronic states, in the DFT code, 4 runs (81 atoms): 231 to 853 s each on 8 vCPUs (AMD EPYC, Intel Xeon).", "PBEsol stresses of the perfect crystal, for its lattice, in the DFT code (3 atoms): 20 s on 16 vCPUs (AMD EPYC).", "PBEsol single point, with a search for lower electronic states, in the DFT code, 4 runs (81 atoms): 78 to 196 s each on 8 vCPUs (AMD EPYC, Intel Xeon).", "RPBE stresses of the perfect crystal, for its lattice, in the DFT code (3 atoms): 19 s on 16 vCPUs (AMD EPYC).", "RPBE single point, with a search for lower electronic states, in the DFT code, 4 runs (81 atoms): 99 to 208 s each on 8 vCPUs (AMD EPYC, Intel Xeon).", "r²SCAN single point, with a search for lower electronic states, in the DFT code, 8 runs (135 atoms): 568 to 1,423 s each on 16 vCPUs (AMD EPYC, Intel Xeon).", "PBEsol single point, with a search for lower electronic states, in the DFT code (135 atoms): 1,538 s on 16 vCPUs (Intel Xeon).", "PBEsol single point, with a search for lower electronic states, in the DFT code, 2 runs (135 atoms): 23 to 97 s each on one H200.", "RPBE single point, with a search for lower electronic states, in the DFT code (135 atoms): 384 s on 16 vCPUs (AMD EPYC).", "RPBE single point, with a search for lower electronic states, in the DFT code, 2 runs (135 atoms): 31 to 83 s each on one H200.", "r²SCAN relaxation, in which at least one calculation stopped for want of memory, 4 runs: 474 to 718 s each on 8 vCPUs (AMD EPYC, Intel Xeon).", "r²SCAN relaxation (135 atoms): 16 s on one H200.", "r²SCAN relaxation, 4 runs (135 to 432 atoms): 15 to 21 s each on one H100.", "r²SCAN single point, with a search for lower electronic states, in the DFT code (135 atoms): 166 s on one H200.", "r²SCAN single point, with a search for lower electronic states, in the DFT code, 4 runs (135 to 432 atoms): 69 to 148 s each on one H100.", "r²SCAN single point, with a search for lower electronic states, in the DFT code, in which at least one calculation stopped for want of memory: 443 s on 16 vCPUs (Intel Xeon).", "PBEsol single point, with a search for lower electronic states, in the DFT code, 4 runs (135 to 432 atoms): 27 to 102 s each on one H100.", "RPBE single point, with a search for lower electronic states, in the DFT code, 4 runs (135 to 432 atoms): 30 to 102 s each on one H100.", "rev-vdW-DF2 stresses of the perfect crystal, for its lattice, in the DFT code (3 atoms): 36 s on 16 vCPUs (Intel Xeon).", "rev-vdW-DF2 single point, with a search for lower electronic states, in the DFT code, 2 runs (81 atoms): 112 to 273 s each on 8 vCPUs (AMD EPYC, Intel Xeon).", "rev-vdW-DF2 single point, with a search for lower electronic states, in the DFT code, 2 runs (432 atoms): 34 to 42 s each on one H100."]}